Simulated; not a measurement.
{"formula": "Ta2CN", "space_group": "P4/mmm", "property": "barrier to an atom's migration", "of": {"atom": "N", "mechanism": "interstitial", "path": "the easiest"}, "method": {"name": "a search for hops in the learned potential PET-MAD, which gave no path to be calculated in r²SCAN", "program": "UPET 0.3.1 and ASE 3.30", "known_error": "For self-interstitials in our tests, plain r²SCAN was within 0.06 eV of the measured barrier in four pure metals, and 0.8 eV above it in platinum."}, "notes": ["Within one search, any second potential only recalculates the energies, with no atom moved, and its figures aren't given here.", "The values leave out spin–orbit coupling."], "values": {"barrier_eV": null}, "structure": {"cell": {"a": 3.129, "c": 4.434}, "sites": [["Ta", "1a", 0, 0, 0], ["Ta", "1d", 0.5, 0.5, 0.5], ["C", "1b", 0, 0, 0.5], ["N", "1c", 0.5, 0.5, 0]], "relaxed_in": "r²SCAN", "starting_structure": "an ordered model of a disordered alloy, made by putting other elements into a structure from the Materials Project or the Crystallography Open Database and relaxing it with the learned potential PET-OMat"}, "ground_state": {"method": "r²SCAN", "program": "dft", "energy_above_hull_meV_per_atom": 178, "magnetic_order": "none"}, "notes_on_the_results": {"notes": ["No barrier is given, since the perfect crystal is unstable in the learned potential PET-MAD: relaxed from small random shifts, its atoms end up to 0.1 Å from their sites, and its energy falls by 22 meV per atom, which is too far for the search to follow hops between those sites. That rests on structures that the potential relaxed and DFT didn't.", "The remaining notes are on the crystal's structure and ground state.", "Another structure of this formula, one from the Materials Project in space group I4_1/amd, lies 20 meV per atom below the crystal."]}, "run_times": {"this_property": ["The learned potential PET-MAD, relaxations and nudged elastic bands for an interstitial's hops, unfinished (65 atoms): 18 s on 16 vCPUs (AMD EPYC)."]}}